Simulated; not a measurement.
{"formula": "TiVRu2", "space_group": "P4/mmm", "property": "relaxed structure and formation energy", "method": {"name": "r²SCAN", "program": "dft", "known_error": "On magnetic metals in our tests, it missed measured formation enthalpies by 0.08 eV per atom and volumes by 2% on average. Its competing phases and elements may have used any of our builds. Put on one zero, their energies agreed within 0.13 meV per atom in nine of ten, but about one magnetic run in fifty ended in another state."}, "notes": ["A learned potential took the relaxation's first steps, and DFT finished it. No distortion of lower symmetry was looked for, except any that an order of spins or orbitals brings, so the crystal may be unstable against one.", "The hull is built from a list of measured and predicted phases of these elements, in the same method. Most of those were relaxed by a learned potential and then loosely by DFT, which in a few left the potential's cell as it was.", "In our tests the cohesive energies of 22 transition metals missed by 0.4 eV per atom on average, and a compound carries its elements' errors in proportion.", "The states at the Fermi level are averaged over about 0.1 eV.", "The formation energy is relative to ω-Ti (lower in r²SCAN than its usual form), bcc V and hcp Ru.", "r²SCAN can give a metal moments that are too large, or that the real one lacks, and can choose the wrong order."], "caution": "Some of these results are doubtful; see the notes after them.", "structure": {"cell": {"a": 4.288, "c": 3.022}, "sites": [["Ti", "1a", 0, 0, 0], ["V", "1c", 0.5, 0.5, 0], ["Ru", "2e", 0, 0.5, 0.5]], "relaxed_in": "r²SCAN", "before_relaxation": {"source": "a calculated one from the Alexandria database", "space_group": "P4/mmm", "cell": {"a": 4.318, "c": 3.029}, "sites": [["Ti", "1a", 0, 0, 0], ["V", "1c", 0.5, 0.5, 0], ["Ru", "2e", 0, 0.5, 0.5]]}}, "values": {"formation_energy_eV_per_atom": -0.556, "energy_above_hull_meV_per_atom": 27, "cohesive_energy_eV_per_atom": 6.04, "band_gap_eV": 0.0, "states_at_fermi_level_per_eV_per_atom": 0.79, "unenhanced_sommerfeld_coefficient_mJ_per_K2_per_mol_of_atoms": 1.86, "density_g_per_cm3": 8.99, "volume_Å3_per_atom": 13.89, "magnetic_order": "ferromagnetic", "kind_of_order_is_decided_in_this_method": false, "net_moment_μB_per_formula_unit": 0.65, "dimensions_of_bonding": 3, "is_polar": false, "nearest_neighbours_Å": {"Ti–Ru": 2.62, "V–Ru": 2.62}, "neighbours": {"Ti": "8 Ru at 2.62 Å, 2 Ti at 3.02 Å and 4 V at 3.03 Å", "V": "8 Ru at 2.62 Å, 2 V at 3.02 Å and 4 Ti at 3.03 Å", "Ru": "4 Ti at 2.62 Å, 4 V at 2.62 Å and 6 Ru (2 at 3.02 and 4 at 3.03 Å)"}, "lowest_mixture_of_other_formulas": [{"formula": "TiRu", "space_group": "Pm-3m", "share_of_atoms": 0.5, "formation_energy_eV_per_atom": -0.839, "structure_is_from": "the Materials Project"}, {"formula": "V5Ru3", "space_group": "Cmmm", "share_of_atoms": 0.25, "formation_energy_eV_per_atom": -0.367, "structure_is_from": "Alexandria"}, {"formula": "V3Ru5", "space_group": "Pbam", "share_of_atoms": 0.25, "formation_energy_eV_per_atom": -0.29, "structure_is_by_analogy": true}], "energy_above_that_mixture_meV_per_atom": 27}, "notes_on_the_results": {"notes": ["Another structure of this formula, one from the Materials Project in space group Fm-3m, lies 11 meV per atom above the crystal.", "The magnetic order is undecided, since the lowest states are too close to rank with confidence."]}, "run_times": {"relaxation_and_ground_state": ["The learned potential PET-OMat, first guess at the structure, which DFT may not use (4 atoms): 9 s on 4 vCPUs (AMD EPYC).", "r²SCAN single point, 8 runs: from 5 s (4 atoms, 512 k-points, light settings) to 59 s (16 atoms, 128 k-points, spin-polarised, light settings) on 4 vCPUs (Intel Xeon), summing to 3.0 min.", "r²SCAN single point (8 atoms, 1,920 k-points, spin-polarised): 16 s on 16 vCPUs (AMD EPYC).", "r²SCAN relaxation (4 atoms, 648 k-points, spin-polarised, 4 steps): 18 s on 4 vCPUs (Intel Xeon).", "r²SCAN relaxation, 4 runs (spin-polarised, 4 steps): from 11 s (8 atoms, 350 k-points) to 19 s (8 atoms, 1,920 k-points) on 16 vCPUs, summing to 59 s.", "r²SCAN single point, 3 runs (8 atoms, 256 k-points, spin-polarised, light settings): 14 to 32 s each on 4 vCPUs (AMD EPYC), summing to 70 s.", "r²SCAN single point with band energies (4 atoms, 3,840 k-points, bands at 354 k-points, spin-polarised): 13 s on 16 vCPUs (Intel Xeon).", "Together these used 42 vCPU-minutes."]}}